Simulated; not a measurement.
{"conductor": "Cu (fcc)", "boundary": "Σ37 (750)[001] symmetric tilt boundary", "disorientation_deg": 18.9, "series": ["The resistance of grain boundaries in Cu (fcc): symmetric tilt about [001]", "The resistance of the Σ37 (750)[001] symmetric tilt boundary in cubic conductors"], "method": "Landauer transmission at zero bias between two semi-infinite perfect crystals, from plane-wave PAW DFT in our DFT code, in r²SCAN, PBEsol and LAK (the meta-GGA of Lebeda, Aschebrock and Kümmel), all on one structure. The junction's potential comes from a slab of 263 atoms, with about 15 Å or more of each crystal, k-points that span 38 Å or more, a Gaussian smearing of 0.1 eV and no search for lower electronic states. The program then solved that slab again with Fermi–Dirac occupations at 300 K, on k-points that it chose for an error of 1% in the resistance (145 inequivalent ones in r²SCAN, where the table of runs counts the first run's). Each crystal's potential comes from a bulk run of its own. The plane waves fade out smoothly around 450 eV in r²SCAN, 360 eV in PBEsol and 570 eV in LAK. The conductance per area, G, is averaged over the electrons' energies at 300 K, with the atoms at rest, and is summed over 474 inequivalent k-points in r²SCAN, which the program refined. With G₁ and G₂ the perfect crystals' ballistic conductances, the specific resistance is 1/G − (1/G₁ + 1/G₂)/2, a formula that takes the arriving electrons' directions to be randomised. 1 fΩ m² is 10⁻¹⁵ Ω m².", "structure_found_by": "The clean boundary is flat, ordered and at 0 K. 1,440 trials on interatomic potentials, ranked by the learned potential PET-MAD, proposed its forms. r²SCAN relaxed the best in a periodic bicrystal, whose boundaries are about 13 Å apart, and this is the lowest that ended soundly, or the simplest that ties with it. It was then set between two perfect crystals at r²SCAN's lattice, which were held at the offset of that bicrystal's grains, and r²SCAN relaxed the 25 Å between them again, in a slab with about 7 Å or more of each.", "tests": "On 15 ordered grain boundaries in 11 conductors, 25 Å of each crystal in the slab changed the resistance by at most 0.5%. Relaxing a region about 10 Å thicker around each of those boundaries changed its resistance by at most 2%. As a second code, SIESTA with TBtrans repeated 200 of our smaller ordered boundaries in PBEsol, on the same structures and by the same formula. Of those, 95 had a guest, and 183 were drawn at random. It gave no result on 2 more. Our DFT code's whole resistance differed from SIESTA's by a median 1.3%, and by at most 20%.", "lab_check": "This method missed its lab check. As a share of what measured polycrystals show for each boundary crossed, which is itself uncertain by up to twofold, the median resistance of clean coincidence boundaries was about 90% in Al, 20% in Cu and 20% in Ni. Against less certain measurements it was about 50% in Au and 80% in Mo. Aluminium's coherent twin resisted 9 times as much as in its one measurement, in each of two programs. Earlier studies by this method missed too, as real boundaries in bulk metals resisted more than the calculated ones.", "results": {"r²SCAN": {"specific_resistance_fOhm_m2": 0.0943, "conductance_per_fOhm_m2": 1.053, "perfect_crystal's_ballistic_conductance_per_fOhm_m2": 1.17, "percent_of_channels_reflected": 9.92, "program's_estimate_of_the_k_sum's_error_in_the_conductance_percent": 0.6}, "PBEsol": {"specific_resistance_fOhm_m2": 0.0932, "conductance_per_fOhm_m2": 1.055, "perfect_crystal's_ballistic_conductance_per_fOhm_m2": 1.17, "percent_of_channels_reflected": 9.83, "program's_estimate_of_the_k_sum's_error_in_the_conductance_percent": 0.5}, "LAK": {"specific_resistance_fOhm_m2": 0.0964, "conductance_per_fOhm_m2": 1.048, "perfect_crystal's_ballistic_conductance_per_fOhm_m2": 1.17, "percent_of_channels_reflected": 10.1, "program's_estimate_of_the_k_sum's_error_in_the_conductance_percent": 0.5}}, "range_across_methods_as_percent_of_their_mean": 3.4, "resistivity_that_one_such_boundary_across_a_line_every_10_nm_would_add_uOhm_cm": {"r²SCAN": 0.943, "PBEsol": 0.932, "LAK": 0.964}, "the_boundary": {"about": "In r²SCAN, for the clean boundary in the periodic bicrystal. A bond joins atoms within 3.05 Å. An atom is disturbed if its neighbours lie, as a root mean square, over a tenth of the shortest bond from their places in either grain.", "lattice_constants_A": [3.576, 3.576, 3.576], "energy_J_m2": 0.774, "excess_volume_A3_per_A2": 0.2, "repeat's_area_A2": 55.0, "the_boundary's_plane_is": "a mirror", "disturbed_atoms_per_nm2": 27.3, "net_bonds_missing_per_nm2": 10.9, "shortest_distances_A": {"bicrystal": {"Cu–Cu": 2.27}, "bulk": {"Cu–Cu": 2.53}}}, "its_electrons": {"method": "r²SCAN", "percent_reflected_at_0.15_eV_below_the_Fermi_level_at_it_and_0.15_eV_above": [9.6, 9.9, 10], "least_and_most_Bader_charge_e": {"between_the_crystals": {"Cu": [-0.06, 0.06]}, "in_the_lower_crystal": {"Cu": 0.0}}}, "structure": {"repeat_in_the_plane_A": [[3.5757, 0.0, 0.0], [0.0, 15.3795, 0.0]], "lower_crystal": {"fills_the_heights_below_A": 0.201, "vectors_A": [[-3.5757, 0.0, 0.0], [0.0, -15.3795, 0.0], [1.7878, -6.4428, 0.2078]], "atoms_A": [["Cu", 0.0, 7.69, 6.332]]}, "atoms_between_A": [["Cu", 1.788, 9.977, 0.304], ["Cu", 0.0, 3.535, 0.495], ["Cu", 1.788, 12.469, 0.729], ["Cu", 0.0, 6.033, 0.917], ["Cu", 1.788, 14.955, 1.147], ["Cu", 0.0, 8.526, 1.344], ["Cu", 1.788, 2.073, 1.535], ["Cu", 0.0, 11.017, 1.766], ["Cu", 1.788, 4.579, 1.941], ["Cu", 0.0, 13.5, 2.197], ["Cu", 1.788, 7.071, 2.379], ["Cu", 0.0, 0.608, 2.589], ["Cu", 1.788, 9.563, 2.8], ["Cu", 0.0, 3.116, 2.961], ["Cu", 1.788, 12.047, 3.243], ["Cu", 0.0, 5.617, 3.401], ["Cu", 1.788, 14.527, 3.661], ["Cu", 0.0, 8.107, 3.839], ["Cu", 1.788, 1.649, 4.011], ["Cu", 0.0, 10.599, 4.266], ["Cu", 1.788, 4.162, 4.4], ["Cu", 0.0, 13.073, 4.72], ["Cu", 1.788, 6.652, 4.874], ["Cu", 0.0, 0.181, 5.087], ["Cu", 1.788, 9.142, 5.288], ["Cu", 0.0, 2.698, 5.415], ["Cu", 1.788, 11.627, 5.762], ["Cu", 0.0, 5.202, 5.884], ["Cu", 1.788, 14.096, 6.186], ["Cu", 0.0, 7.683, 6.336], ["Cu", 1.788, 1.223, 6.482], ["Cu", 1.788, 3.754, 6.844], ["Cu", 0.0, 10.184, 6.752], ["Cu", 0.0, 12.647, 7.269], ["Cu", 1.788, 6.228, 7.382], ["Cu", 0.0, 15.126, 7.592], ["Cu", 1.788, 8.723, 7.764], ["Cu", 0.0, 2.281, 7.847], ["Cu", 0.0, 4.794, 8.38], ["Cu", 1.788, 11.219, 8.295], ["Cu", 1.788, 13.661, 8.744], ["Cu", 0.0, 7.249, 8.842], ["Cu", 1.788, 0.79, 8.942], ["Cu", 1.788, 3.351, 9.242], ["Cu", 0.0, 9.784, 9.195], ["Cu", 0.0, 12.218, 9.876], ["Cu", 1.788, 5.793, 9.941], ["Cu", 0.0, 14.697, 10.117], ["Cu", 1.788, 8.293, 10.209], ["Cu", 0.0, 1.855, 10.248], ["Cu", 0.0, 4.4, 10.933], ["Cu", 1.788, 10.826, 10.878], ["Cu", 1.788, 13.247, 11.362], ["Cu", 0.0, 6.821, 11.392], ["Cu", 1.788, 0.405, 11.421], ["Cu", 1.788, 2.931, 11.537], ["Cu", 0.0, 9.352, 11.527], ["Cu", 0.0, 1.628, 12.665], ["Cu", 1.788, 8.01, 12.665], ["Cu", 0.0, 14.427, 12.665], ["Cu", 1.788, 5.34, 12.665], ["Cu", 0.0, 11.765, 12.665], ["Cu", 0.0, 9.352, 13.803], ["Cu", 1.788, 2.931, 13.793], ["Cu", 1.788, 0.405, 13.908], ["Cu", 0.0, 6.821, 13.937], ["Cu", 1.788, 13.247, 13.968], ["Cu", 1.788, 10.826, 14.451], ["Cu", 0.0, 4.4, 14.397], ["Cu", 0.0, 1.855, 15.082], ["Cu", 1.788, 8.293, 15.121], ["Cu", 0.0, 14.697, 15.213], ["Cu", 1.788, 5.793, 15.388], ["Cu", 0.0, 12.218, 15.454], ["Cu", 0.0, 9.784, 16.135], ["Cu", 1.788, 3.351, 16.088], ["Cu", 1.788, 0.79, 16.388], ["Cu", 0.0, 7.249, 16.488], ["Cu", 1.788, 13.661, 16.586], ["Cu", 1.788, 11.219, 17.035], ["Cu", 0.0, 4.794, 16.95], ["Cu", 0.0, 2.281, 17.482], ["Cu", 1.788, 8.723, 17.566], ["Cu", 0.0, 15.126, 17.738], ["Cu", 1.788, 6.228, 17.948], ["Cu", 0.0, 12.647, 18.061], ["Cu", 0.0, 10.184, 18.578], ["Cu", 1.788, 3.754, 18.485], ["Cu", 1.788, 1.223, 18.848], ["Cu", 0.0, 7.683, 18.994], ["Cu", 1.788, 14.096, 19.144], ["Cu", 0.0, 5.202, 19.446], ["Cu", 1.788, 11.627, 19.568], ["Cu", 0.0, 2.698, 19.915], ["Cu", 1.788, 9.142, 20.042], ["Cu", 0.0, 0.181, 20.243], ["Cu", 1.788, 6.652, 20.456], ["Cu", 0.0, 13.073, 20.61], ["Cu", 1.788, 4.162, 20.929], ["Cu", 0.0, 10.599, 21.064], ["Cu", 1.788, 1.649, 21.319], ["Cu", 0.0, 8.107, 21.491], ["Cu", 1.788, 14.527, 21.669], ["Cu", 0.0, 5.617, 21.929], ["Cu", 1.788, 12.047, 22.087], ["Cu", 0.0, 3.116, 22.368], ["Cu", 1.788, 9.563, 22.53], ["Cu", 0.0, 0.608, 22.741], ["Cu", 1.788, 7.071, 22.951], ["Cu", 0.0, 13.5, 23.132], ["Cu", 1.788, 4.579, 23.389], ["Cu", 0.0, 11.017, 23.564], ["Cu", 1.788, 2.073, 23.794], ["Cu", 0.0, 8.526, 23.985], ["Cu", 1.788, 14.955, 24.183], ["Cu", 0.0, 6.033, 24.413], ["Cu", 1.788, 12.469, 24.601], ["Cu", 0.0, 3.535, 24.835], ["Cu", 1.788, 9.977, 25.026]], "upper_crystal": {"fills_the_heights_above_A": 25.128, "vectors_A": [[3.5757, 0.0, 0.0], [0.0, 15.3795, 0.0], [-1.7878, 6.4428, 0.2078]], "atoms_A": [["Cu", 0.0, 7.69, 18.997]]}}, "run_times": ["r²SCAN relaxation between two leads, in our DFT code (187 atoms): 17 s on one H200.", "r²SCAN transmission in our DFT code (263 atoms): 2,340 s on one H200.", "PBEsol transmission in our DFT code (263 atoms): 1,234 s on one H200.", "LAK transmission in our DFT code (263 atoms): 3,347 s on one H200."]}